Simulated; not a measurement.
{"formula": "SrLa4Co2", "space_group": "P-1", "property": "magnetic moments under pressure", "method": {"name": "r²SCAN, from cells of slightly less and more volume with the shape and atoms relaxed, at 0 K", "program": "dft", "known_error": "In our tests of r²SCAN on three strongly magnetic metals, the net moment's fall with pressure was within 12% of the measured one in two of them, but three times too small in YFe₂, and in 29 crystals whose d ln m/d ln V was 1 or more, another meta-GGA found no magnetic order in half, and typically differed by a factor of two in the rest."}, "notes": ["The remaining notes are on the crystal's structure and ground state.", "r²SCAN puts the magnetic metals Cr, Fe and Co too low in energy beside many of their compounds, so one that has been made can seem unstable, most of all where that element is among its competing phases."], "caution": "The crystal's structure or ground state is in some doubt; see the notes after the results.", "structure": {"cell": {"a": 4.064, "b": 5.891, "c": 10.314, "alpha": 79.35, "beta": 82.82, "gamma": 86.96}, "sites": [["Sr", "1a", 0, 0, 0], ["La", "2i", 0.1614, 0.1325, 0.6128], ["La", "2i", 0.4132, 0.4388, 0.2719], ["Co", "2i", 0.2259, 0.6458, 0.544]], "relaxed_in": "r²SCAN", "starting_structure": "a calculated one from the Alexandria database"}, "values": {"log_moment_slope_with_log_volume": 5.09, "hydrostatic_bulk_modulus_GPa": 16.1}, "ground_state": {"method": "r²SCAN", "program": "dft", "energy_above_hull_meV_per_atom": 102, "magnetic_order": "antiferromagnetic"}, "notes_on_the_results": {"notes": ["With 2% less and more volume (steps of 0.02 in ln V), and the shape and atoms relaxed, in the same magnetic order, the pressure changes by +0.34 and −0.31 GPa, which is a bulk modulus of 16.1 GPa. Each 1% of volume changes a by 0.14%, b by 0.51% and c by 0.30%, and the angles too.", "The integral of the spin density's size, which is 0.36 μB per atom, changes by −10.79% when squeezed and by +9.56% when stretched, so d ln m/d ln V is 5.09.", "The remaining notes are on the crystal's structure and ground state.", "The crystal's relaxation began in space group C2/m with 7 atoms in the primitive cell, and didn't keep that symmetry.", "DFT often gives a metal weak moments that the real one lacks, so this one's may not be real.", "Against the structure on which the magnetic orders were first compared, the lowest one's relaxation strains the crystal by up to 18.5% and shifts atoms by up to 0.91 Å."]}, "run_times": {"this_property": ["r²SCAN relaxation in a fixed cell, 11 runs (14 atoms, 196 k-points, spin-polarised): from 5.5 min (4 steps) to 17 min (6 steps) on 16 vCPUs, summing to 2.3 h."]}}